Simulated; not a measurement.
{"material": "amorphous Si₀.₉Ga₀.₁O₁.₆₇N₀.₁₉ on 4H-SiC", "family": "amorphous insulators on GaN and silicon carbide", "design": {"channel": "4H-SiC", "host": "Si", "guest": "Ga", "share": 0.1, "nitrogen": 0.1}, "what": "one periodic stack of amorphous Si₀.₉Ga₀.₁O₁.₆₇N₀.₁₉ and 4H-SiC(0001), with two interfaces", "formula": "Ga4C120H24N8O76Si155", "method": "Quenched from the melt with the learned potential PET-MAD, and partly relaxed in r²SCAN with the channel's inner planes held. The barriers use this stack's line-up, HSE06 edges for the channel, and dielectric-dependent PBE0 edges for the vibrating glass. The channel is two mirrored halves, whose backs are capped with hydrogen and face each other across a gap.", "check_against_measurements": {"summary": "Barriers for holes were compared with 18 photoemission values from three groups, mostly of simple oxides on GaN. A change of insulator within one group's values was 0.63 eV off, against 1.03 eV for predicting no change, but among the metal oxides alone it was hardly better than predicting no change. Barriers for electrons failed the same check (1.6 eV off, no better than no change), and oxynitrides, the interface's own dipole and the other properties are unchecked.", "properties": {"barrier for holes": {"bar": "missed, with an error in a change of 0.63 eV, where 0.5 was allowed and predicting no change gives 1.03", "least_change_taken_as_resolved": "0.65 eV"}}, "failed": {"barrier for electrons": "an error in a change of 1.63 eV, against a bar of 0.50 and 1.60 for predicting no change"}}, "known_limit": "Against 12 measured cases on GaN and SiC, ten of this method's conduction edges were within about 0.8 eV, as often high as low. MgO's was about 3 eV too low, and that of an oxide of Al and Ti 1.5 eV too high. So a change in the barrier for electrons between insulators was no better than predicting none.", "caveats": ["By our own rule, a cell is partly crystallised if its cations' strongest Bragg peak is over half a perfect crystal's. Glassy ones have 0.15 to 0.4 of it, and some lie between.", "The hybrid's gaps of these glasses can miss those of real films by about 2 eV either way. Silica's is 9.9 eV against a measured 8.9 (Afanas'ev and Stesmans, 2000), and MgO's barriers on GaN are 2.3 eV for holes and 0.1 for electrons, against a measured 1.2 and 2.8 (Supardan and colleagues, 2019)."], "against_photoemission": "This very pair wasn't compared. In the check's SiO₂ on 4H-SiC, the insulator's conduction edge over the channel's valence edge is 0.13 eV above one group's measured value, and the barrier for holes is 0.88 eV above one group's measured value. Nitrogen moves the valence edge, and this design may miss by another amount.", "quench_ps": 13.8, "partly_crystallised": false, "strongest_bragg_peak_of_the_cations": 0.297, "barriers_ev": {"electrons": 2.643, "holes": 2.386}, "r2scan_gap_at_one_k_point_ev": 0.016, "largest_force_left_ev_angstrom": 0.138, "structure_from_learned_potential": {"lattice_angstrom": [[9.228, 5.328, 0.0], [-9.228, 5.328, 0.0], [0.0, 0.0, 46.483]], "sites_fractional": [["Si", 0.9934, 0.5011, 0.5912], ["Si", 0.1619, 0.8384, 0.5896], ["Si", 0.997, 0.0015, 0.5928], ["Si", 0.1704, 0.3399, 0.5903], ["Si", 0.3367, 0.6688, 0.5893], ["Si", 0.3315, 0.1687, 0.5826], ["Si", 0.5045, 0.5101, 0.5907], ["Si", 0.6682, 0.8358, 0.5881], ["Si", 0.4956, 0.9941, 0.5913], ["Si", 0.6679, 0.3366, 0.5896], ["Si", 0.8321, 0.6711, 0.5872], ["Si", 0.8298, 0.163, 0.5906], ["C", 0.1651, 0.6685, 0.5782], ["C", 0.3336, 0.0017, 0.5764], ["C", 0.1657, 0.1702, 0.5766], ["C", 0.3359, 0.503, 0.5761], ["C", 0.5002, 0.8354, 0.5754], ["C", 0.4999, 0.3377, 0.5776], ["C", 0.6654, 0.6688, 0.5741], ["C", 0.8337, 0.0021, 0.5758], ["C", 0.6622, 0.1652, 0.5776], ["C", 0.8319, 0.5017, 0.5753], ["C", 0.9991, 0.8372, 0.5755], ["C", 0.9989, 0.3349, 0.578], ["Si", 0.1656, 0.6664, 0.5362], ["Si", 0.3335, 0.9997, 0.5348], ["Si", 0.1655, 0.167, 0.5351], ["Si", 0.3342, 0.501, 0.5355], ["Si", 0.5005, 0.834, 0.5352], ["Si", 0.5006, 0.3351, 0.5351], ["Si", 0.6661, 0.6672, 0.5346], ["Si", 0.8335, 0.0002, 0.5356], ["Si", 0.6659, 0.1657, 0.5361], ["Si", 0.8336, 0.5002, 0.5351], ["Si", 0.9995, 0.8341, 0.5354], ["Si", 0.9996, 0.3337, 0.5362], ["C", 0.1667, 0.5, 0.522], ["C", 0.3333, 0.8333, 0.522], ["C", 0.1667, 1.0, 0.522], ["C", 0.3333, 0.3333, 0.522], ["C", 0.5, 0.6667, 0.522], ["C", 0.5, 0.1667, 0.522], ["C", 0.6667, 0.5, 0.522], ["C", 0.8333, 0.8333, 0.522], ["C", 0.6667, 1.0, 0.522], ["C", 0.8333, 0.3333, 0.522], ["C", 0.0, 0.6667, 0.522], ["C", 0.0, 0.1667, 0.522], ["Si", 0.1667, 0.5, 0.4812], ["Si", 0.3333, 0.8333, 0.4812], ["Si", 0.1667, 1.0, 0.4812], ["Si", 0.3333, 0.3333, 0.4812], ["Si", 0.5, 0.6667, 0.4812], ["Si", 0.5, 0.1667, 0.4812], ["Si", 0.6667, 0.5, 0.4812], ["Si", 0.8333, 0.8333, 0.4812], ["Si", 0.6667, 1.0, 0.4812], ["Si", 0.8333, 0.3333, 0.4812], ["Si", 0.0, 0.6667, 0.4812], ["Si", 0.0, 0.1667, 0.4812], ["C", 0.1667, 0.6667, 0.4676], ["C", 0.3333, 0.0, 0.4676], ["C", 0.1667, 0.1667, 0.4676], ["C", 0.3333, 0.5, 0.4676], ["C", 0.5, 0.8333, 0.4676], ["C", 0.5, 0.3333, 0.4676], ["C", 0.6667, 0.6667, 0.4676], ["C", 0.8333, 0.0, 0.4676], ["C", 0.6667, 0.1667, 0.4676], ["C", 0.8333, 0.5, 0.4676], ["C", 0.0, 0.8333, 0.4676], ["C", 0.0, 0.3333, 0.4676], ["Si", 0.1667, 0.6667, 0.427], ["Si", 0.3333, 0.0, 0.427], ["Si", 0.1667, 0.1667, 0.427], ["Si", 0.3333, 0.5, 0.427], ["Si", 0.5, 0.8333, 0.427], ["Si", 0.5, 0.3333, 0.427], ["Si", 0.6667, 0.6667, 0.427], ["Si", 0.8333, 0.0, 0.427], ["Si", 0.6667, 0.1667, 0.427], ["Si", 0.8333, 0.5, 0.427], ["Si", 0.0, 0.8333, 0.427], ["Si", 0.0, 0.3333, 0.427], ["C", 1.0, 0.5, 0.4136], ["C", 0.1667, 0.8333, 0.4136], ["C", 0.0, 0.0, 0.4136], ["C", 0.1667, 0.3333, 0.4136], ["C", 0.3333, 0.6667, 0.4136], ["C", 0.3333, 0.1667, 0.4136], ["C", 0.5, 0.5, 0.4136], ["C", 0.6667, 0.8333, 0.4136], ["C", 0.5, 1.0, 0.4136], ["C", 0.6667, 0.3333, 0.4136], ["C", 0.8333, 0.6667, 0.4136], ["C", 0.8333, 0.1667, 0.4136], ["Si", 1.0, 0.5, 0.3729], ["Si", 0.1667, 0.8333, 0.3729], ["Si", 0.0, 0.0, 0.3729], ["Si", 0.1667, 0.3333, 0.3729], ["Si", 0.3333, 0.6667, 0.3729], ["Si", 0.3333, 0.1667, 0.3729], ["Si", 0.5, 0.5, 0.3729], ["Si", 0.6667, 0.8333, 0.3729], ["Si", 0.5, 1.0, 0.3729], ["Si", 0.6667, 0.3333, 0.3729], ["Si", 0.8333, 0.6667, 0.3729], ["Si", 0.8333, 0.1667, 0.3729], ["C", 0.1667, 0.6667, 0.3593], ["C", 0.3333, 0.0, 0.3593], ["C", 0.1667, 0.1667, 0.3593], ["C", 0.3333, 0.5, 0.3593], ["C", 0.5, 0.8333, 0.3593], ["C", 0.5, 0.3333, 0.3593], ["C", 0.6667, 0.6667, 0.3593], ["C", 0.8333, 0.0, 0.3593], ["C", 0.6667, 0.1667, 0.3593], ["C", 0.8333, 0.5, 0.3593], ["C", 0.0, 0.8333, 0.3593], ["C", 0.0, 0.3333, 0.3593], ["H", 0.1667, 0.6667, 0.3363], ["H", 0.3333, 0.0, 0.3363], ["H", 0.1667, 0.1667, 0.3363], ["H", 0.3333, 0.5, 0.3363], ["H", 0.5, 0.8333, 0.3363], ["H", 0.5, 0.3333, 0.3363], ["H", 0.6667, 0.6667, 0.3363], ["H", 0.8333, 0.0, 0.3363], ["H", 0.6667, 0.1667, 0.3363], ["H", 0.8333, 0.5, 0.3363], ["H", 0.0, 0.8333, 0.3363], ["H", 0.0, 0.3333, 0.3363], ["Si", 0.0003, 0.4995, 0.9982], ["Si", 0.1767, 0.8425, 0.0009], ["Si", 0.0055, 0.0063, 0.004], ["Si", 0.1663, 0.333, 0.0001], ["Si", 0.3314, 0.6728, 0.9987], ["Si", 0.3388, 0.1703, 0.0009], ["Si", 0.4982, 0.5053, 0.0014], ["Si", 0.6766, 0.8377, 0.9993], ["Si", 0.511, 0.0042, 0.9975], ["Si", 0.6636, 0.3358, 0.9992], ["Si", 0.8364, 0.6754, 0.9971], ["Si", 0.8362, 0.1693, 0.0008], ["C", 0.1649, 0.6685, 0.0135], ["C", 0.3427, 0.006, 0.0142], ["C", 0.1736, 0.1724, 0.0153], ["C", 0.3295, 0.5036, 0.0131], ["C", 0.5044, 0.8334, 0.0124], ["C", 0.5015, 0.3391, 0.0145], ["C", 0.6692, 0.669, 0.0138], ["C", 0.8352, 0.0034, 0.0154], ["C", 0.6717, 0.1735, 0.0134], ["C", 0.8345, 0.5043, 0.0112], ["C", 0.0047, 0.8369, 0.0136], ["C", 0.0022, 0.3367, 0.0141], ["Si", 0.1661, 0.6665, 0.0538], ["Si", 0.3355, 0.0011, 0.0541], ["Si", 0.1683, 0.168, 0.0549], ["Si", 0.3321, 0.5008, 0.0538], ["Si", 0.5008, 0.8332, 0.0532], ["Si", 0.5004, 0.3341, 0.0544], ["Si", 0.6676, 0.6671, 0.0539], ["Si", 0.8326, 0.0003, 0.0548], ["Si", 0.6672, 0.1677, 0.0537], ["Si", 0.8335, 0.5012, 0.053], ["Si", 0.0002, 0.8328, 0.0541], ["Si", 0.0004, 0.3343, 0.0541], ["C", 0.1667, 0.5, 0.0676], ["C", 0.3333, 0.8333, 0.0676], ["C", 0.1667, 1.0, 0.0676], ["C", 0.3333, 0.3333, 0.0676], ["C", 0.5, 0.6667, 0.0676], ["C", 0.5, 0.1667, 0.0676], ["C", 0.6667, 0.5, 0.0676], ["C", 0.8333, 0.8333, 0.0676], ["C", 0.6667, 1.0, 0.0676], ["C", 0.8333, 0.3333, 0.0676], ["C", 0.0, 0.6667, 0.0676], ["C", 0.0, 0.1667, 0.0676], ["Si", 0.1667, 0.5, 0.1083], ["Si", 0.3333, 0.8333, 0.1083], ["Si", 0.1667, 1.0, 0.1083], ["Si", 0.3333, 0.3333, 0.1083], ["Si", 0.5, 0.6667, 0.1083], ["Si", 0.5, 0.1667, 0.1083], ["Si", 0.6667, 0.5, 0.1083], ["Si", 0.8333, 0.8333, 0.1083], ["Si", 0.6667, 1.0, 0.1083], ["Si", 0.8333, 0.3333, 0.1083], ["Si", 0.0, 0.6667, 0.1083], ["Si", 0.0, 0.1667, 0.1083], ["C", 0.1667, 0.6667, 0.1219], ["C", 0.3333, 0.0, 0.1219], ["C", 0.1667, 0.1667, 0.1219], ["C", 0.3333, 0.5, 0.1219], ["C", 0.5, 0.8333, 0.1219], ["C", 0.5, 0.3333, 0.1219], ["C", 0.6667, 0.6667, 0.1219], ["C", 0.8333, 0.0, 0.1219], ["C", 0.6667, 0.1667, 0.1219], ["C", 0.8333, 0.5, 0.1219], ["C", 0.0, 0.8333, 0.1219], ["C", 0.0, 0.3333, 0.1219], ["Si", 0.1667, 0.6667, 0.1625], ["Si", 0.3333, 0.0, 0.1625], ["Si", 0.1667, 0.1667, 0.1625], ["Si", 0.3333, 0.5, 0.1625], ["Si", 0.5, 0.8333, 0.1625], ["Si", 0.5, 0.3333, 0.1625], ["Si", 0.6667, 0.6667, 0.1625], ["Si", 0.8333, 0.0, 0.1625], ["Si", 0.6667, 0.1667, 0.1625], ["Si", 0.8333, 0.5, 0.1625], ["Si", 0.0, 0.8333, 0.1625], ["Si", 0.0, 0.3333, 0.1625], ["C", 1.0, 0.5, 0.1759], ["C", 0.1667, 0.8333, 0.1759], ["C", 0.0, 0.0, 0.1759], ["C", 0.1667, 0.3333, 0.1759], ["C", 0.3333, 0.6667, 0.1759], ["C", 0.3333, 0.1667, 0.1759], ["C", 0.5, 0.5, 0.1759], ["C", 0.6667, 0.8333, 0.1759], ["C", 0.5, 1.0, 0.1759], ["C", 0.6667, 0.3333, 0.1759], ["C", 0.8333, 0.6667, 0.1759], ["C", 0.8333, 0.1667, 0.1759], ["Si", 1.0, 0.5, 0.2167], ["Si", 0.1667, 0.8333, 0.2167], ["Si", 0.0, 0.0, 0.2167], ["Si", 0.1667, 0.3333, 0.2167], ["Si", 0.3333, 0.6667, 0.2167], ["Si", 0.3333, 0.1667, 0.2167], ["Si", 0.5, 0.5, 0.2167], ["Si", 0.6667, 0.8333, 0.2167], ["Si", 0.5, 1.0, 0.2167], ["Si", 0.6667, 0.3333, 0.2167], ["Si", 0.8333, 0.6667, 0.2167], ["Si", 0.8333, 0.1667, 0.2167], ["C", 0.1667, 0.6667, 0.2302], ["C", 0.3333, 0.0, 0.2302], ["C", 0.1667, 0.1667, 0.2302], ["C", 0.3333, 0.5, 0.2302], ["C", 0.5, 0.8333, 0.2302], ["C", 0.5, 0.3333, 0.2302], ["C", 0.6667, 0.6667, 0.2302], ["C", 0.8333, 0.0, 0.2302], ["C", 0.6667, 0.1667, 0.2302], ["C", 0.8333, 0.5, 0.2302], ["C", 0.0, 0.8333, 0.2302], ["C", 0.0, 0.3333, 0.2302], ["H", 0.1667, 0.6667, 0.2533], ["H", 0.3333, 0.0, 0.2533], ["H", 0.1667, 0.1667, 0.2533], ["H", 0.3333, 0.5, 0.2533], ["H", 0.5, 0.8333, 0.2533], ["H", 0.5, 0.3333, 0.2533], ["H", 0.6667, 0.6667, 0.2533], ["H", 0.8333, 0.0, 0.2533], ["H", 0.6667, 0.1667, 0.2533], ["H", 0.8333, 0.5, 0.2533], ["H", 0.0, 0.8333, 0.2533], ["H", 0.0, 0.3333, 0.2533], ["N", 0.9963, 0.0119, 0.6273], ["Si", 0.352, 0.0388, 0.7064], ["N", 0.0244, 0.288, 0.8347], ["O", 0.032, 0.0564, 0.8727], ["O", 0.4504, 0.3717, 0.7691], ["O", 0.3812, 0.82, 0.7682], ["N", 0.9442, 0.5369, 0.8548], ["O", 0.7989, 0.3031, 0.6674], ["O", 0.2571, 0.4905, 0.6774], ["O", 0.4901, 0.1427, 0.9208], ["O", 0.2658, 0.0043, 0.6752], ["O", 0.6964, 0.0225, 0.8495], ["O", 0.2735, 0.8837, 0.7239], ["Si", 0.0422, 0.2172, 0.8664], ["O", 0.2062, 0.3014, 0.7892], ["Si", 0.7325, 0.1348, 0.8763], ["O", 0.442, 0.7436, 0.8207], ["Si", 0.3706, 0.4362, 0.7888], ["Si", 0.4351, 0.6176, 0.8416], ["O", 0.7491, 0.0514, 0.6808], ["O", 0.1969, 0.3239, 0.8824], ["O", 0.9734, 0.1018, 0.9219], ["O", 0.7869, 0.8426, 0.8869], ["O", 0.2253, 0.2298, 0.6706], ["Si", 0.589, 0.9653, 0.6947], ["Si", 0.7439, 0.7009, 0.8671], ["Si", 0.1791, 0.3432, 0.6589], ["O", 0.4785, 0.3668, 0.9238], ["O", 0.6752, 0.3532, 0.6245], ["O", 0.6744, 0.6402, 0.93], ["O", 0.5139, 0.0654, 0.6989], ["Si", 0.0442, 0.732, 0.7851], ["Si", 0.7203, 0.9734, 0.7508], ["O", 0.273, 0.6258, 0.725], ["O", 0.9042, 0.593, 0.8004], ["Ga", 0.0422, 0.042, 0.6635], ["O", 0.1451, 0.3278, 0.7244], ["O", 0.7282, 0.7205, 0.6706], ["Si", 0.4659, 0.7589, 0.7864], ["O", 0.0065, 0.2482, 0.6658], ["Si", 0.0147, 0.5171, 0.9283], ["O", 0.6664, 0.8194, 0.6233], ["Si", 0.8384, 0.1823, 0.6591], ["O", 0.0127, 0.0243, 0.9698], ["Si", 0.0431, 0.2556, 0.7992], ["O", 0.009, 0.7912, 0.6701], ["O", 0.3079, 0.6826, 0.9641], ["Si", 0.2562, 0.7787, 0.9439], ["Si", 0.491, 0.2519, 0.9438], ["O", 0.8621, 0.1659, 0.9664], ["Si", 0.8578, 0.776, 0.7485], ["O", 0.8746, 0.7493, 0.8439], ["Si", 0.851, 0.684, 0.6837], ["O", 0.828, 0.4213, 0.7519], ["O", 0.1219, 0.4705, 0.9134], ["Si", 0.2725, 0.4829, 0.7127], ["O", 0.1681, 0.8675, 0.6237], ["O", 0.78, 0.1453, 0.7505], ["O", 0.4177, 0.4723, 0.7196], ["O", 0.6374, 0.3321, 0.9646], ["Ga", 0.7533, 0.07, 0.8127], ["O", 0.357, 0.6736, 0.6241], ["O", 0.724, 0.5511, 0.8811], ["O", 0.8073, 0.1484, 0.6251], ["Si", 0.2557, 0.4859, 0.894], ["Si", 0.9612, 0.6685, 0.8326], ["O", 0.7206, 0.8397, 0.9654], ["Si", 0.4505, 0.3505, 0.7341], ["O", 0.9184, 0.0853, 0.7951], ["O", 0.3526, 0.1811, 0.9662], ["O", 0.3148, 0.5901, 0.8659], ["O", 0.0088, 0.0104, 0.7011], ["O", 0.8154, 0.6735, 0.622], ["Si", 0.8055, 0.7604, 0.9491], ["O", 0.4059, 0.4761, 0.8227], ["O", 0.734, 0.6211, 0.7636], ["Si", 0.169, 0.8529, 0.6581], ["O", 0.8199, 0.9024, 0.7453], ["Si", 0.9377, 0.9642, 0.9009], ["N", 0.7215, 0.2827, 0.8669], ["O", 0.9048, 0.2054, 0.8841], ["N", 0.8605, 0.6738, 0.7195], ["O", 0.0024, 0.8403, 0.7685], ["Si", 0.5244, 0.0131, 0.9279], ["Ga", 0.1657, 0.1751, 0.7125], ["Si", 0.2612, 0.7501, 0.7427], ["O", 0.963, 0.4958, 0.6264], ["O", 0.9917, 0.4813, 0.9634], ["O", 0.9388, 0.8539, 0.927], ["O", 0.2455, 0.7581, 0.6628], ["Si", 0.8137, 0.4279, 0.6463], ["O", 0.8016, 0.5285, 0.6699], ["Si", 0.5059, 0.5224, 0.9329], ["O", 0.0094, 0.3592, 0.7779], ["Si", 0.3974, 0.8053, 0.6463], ["O", 0.5899, 0.6691, 0.8555], ["O", 0.5029, 0.8297, 0.6728], ["O", 0.1432, 0.3037, 0.9652], ["Si", 0.9987, 0.1537, 0.9539], ["O", 0.4783, 0.5137, 0.9674], ["O", 0.8608, 0.4566, 0.9131], ["O", 0.5348, 0.5381, 0.6258], ["Si", 0.8385, 0.2962, 0.7702], ["O", 0.5971, 0.9033, 0.7259], ["N", 0.3378, 0.1748, 0.7233], ["Si", 0.7582, 0.516, 0.7402], ["O", 0.4184, 0.5972, 0.7749], ["O", 0.467, 0.9558, 0.6262], ["Ga", 0.871, 0.3526, 0.8346], ["O", 0.1179, 0.7932, 0.8172], ["O", 0.6129, 0.3963, 0.7246], ["Si", 0.6827, 0.6874, 0.637], ["O", 0.1957, 0.3654, 0.6246], ["O", 0.1136, 0.6761, 0.7613], ["O", 0.6368, 0.8994, 0.7827], ["N", 0.541, 0.0077, 0.9633], ["O", 0.1056, 0.6902, 0.9267], ["O", 0.3956, 0.5524, 0.9153], ["N", 0.7522, 0.2429, 0.8025], ["Si", 0.8057, 0.4545, 0.8796], ["O", 0.6494, 0.0403, 0.9051], ["O", 0.3755, 0.8628, 0.9197], ["O", 0.2042, 0.8611, 0.9667]]}, "structure_after_r2scan": {"lattice_angstrom": [[9.228, 5.328, 0.0], [-9.228, 5.328, 0.0], [0.0, 0.0, 46.483]], "sites_fractional": [["Si", 0.9917, 0.4973, 0.591], ["Si", 0.1606, 0.8343, 0.5896], ["Si", 0.9955, 0.9976, 0.5921], ["Si", 0.1687, 0.3363, 0.5902], ["Si", 0.335, 0.6646, 0.5889], ["Si", 0.3305, 0.1655, 0.5829], ["Si", 0.5031, 0.5061, 0.5903], ["Si", 0.6668, 0.832, 0.5881], ["Si", 0.4942, 0.9897, 0.5912], ["Si", 0.6666, 0.3324, 0.5893], ["Si", 0.8306, 0.6675, 0.5871], ["Si", 0.8283, 0.1597, 0.5904], ["C", 0.1639, 0.6651, 0.5781], ["C", 0.3323, 0.9985, 0.5764], ["C", 0.1646, 0.1669, 0.5766], ["C", 0.3341, 0.4992, 0.5759], ["C", 0.4992, 0.8317, 0.5753], ["C", 0.4991, 0.3344, 0.5773], ["C", 0.6646, 0.6659, 0.5739], ["C", 0.8319, 0.999, 0.5757], ["C", 0.6609, 0.1618, 0.5773], ["C", 0.8306, 0.4989, 0.5752], ["C", 0.9983, 0.8335, 0.5754], ["C", 0.9975, 0.3316, 0.5779], ["Si", 0.1651, 0.6657, 0.5362], ["Si", 0.3335, 0.9994, 0.5349], ["Si", 0.1656, 0.1664, 0.5352], ["Si", 0.3341, 0.5004, 0.5355], ["Si", 0.5006, 0.8336, 0.5352], ["Si", 0.5002, 0.3343, 0.5351], ["Si", 0.6659, 0.6668, 0.5346], ["Si", 0.833, 0.9995, 0.5356], ["Si", 0.6655, 0.1649, 0.5361], ["Si", 0.8335, 0.4997, 0.5352], ["Si", 0.9992, 0.8333, 0.5354], ["Si", 0.9994, 0.3331, 0.5363], ["C", 0.1667, 0.5, 0.522], ["C", 0.3333, 0.8333, 0.522], ["C", 0.1667, 1.0, 0.522], ["C", 0.3333, 0.3333, 0.522], ["C", 0.5, 0.6667, 0.522], ["C", 0.5, 0.1667, 0.522], ["C", 0.6667, 0.5, 0.522], ["C", 0.8333, 0.8333, 0.522], ["C", 0.6667, 1.0, 0.522], ["C", 0.8333, 0.3333, 0.522], ["C", 0.0, 0.6667, 0.522], ["C", 0.0, 0.1667, 0.522], ["Si", 0.1667, 0.5, 0.4812], ["Si", 0.3333, 0.8333, 0.4812], ["Si", 0.1667, 1.0, 0.4812], ["Si", 0.3333, 0.3333, 0.4812], ["Si", 0.5, 0.6667, 0.4812], ["Si", 0.5, 0.1667, 0.4812], ["Si", 0.6667, 0.5, 0.4812], ["Si", 0.8333, 0.8333, 0.4812], ["Si", 0.6667, 1.0, 0.4812], ["Si", 0.8333, 0.3333, 0.4812], ["Si", 0.0, 0.6667, 0.4812], ["Si", 0.0, 0.1667, 0.4812], ["C", 0.1667, 0.6667, 0.4676], ["C", 0.3333, 0.0, 0.4676], ["C", 0.1667, 0.1667, 0.4676], ["C", 0.3333, 0.5, 0.4676], ["C", 0.5, 0.8333, 0.4676], ["C", 0.5, 0.3333, 0.4676], ["C", 0.6667, 0.6667, 0.4676], ["C", 0.8333, 0.0, 0.4676], ["C", 0.6667, 0.1667, 0.4676], ["C", 0.8333, 0.5, 0.4676], ["C", 0.0, 0.8333, 0.4676], ["C", 0.0, 0.3333, 0.4676], ["Si", 0.1667, 0.6667, 0.427], ["Si", 0.3333, 0.0, 0.427], ["Si", 0.1667, 0.1667, 0.427], ["Si", 0.3333, 0.5, 0.427], ["Si", 0.5, 0.8333, 0.427], ["Si", 0.5, 0.3333, 0.427], ["Si", 0.6667, 0.6667, 0.427], ["Si", 0.8333, 0.0, 0.427], ["Si", 0.6667, 0.1667, 0.427], ["Si", 0.8333, 0.5, 0.427], ["Si", 0.0, 0.8333, 0.427], ["Si", 0.0, 0.3333, 0.427], ["C", 1.0, 0.5, 0.4136], ["C", 0.1667, 0.8333, 0.4136], ["C", 0.0, 0.0, 0.4136], ["C", 0.1667, 0.3333, 0.4136], ["C", 0.3333, 0.6667, 0.4136], ["C", 0.3333, 0.1667, 0.4136], ["C", 0.5, 0.5, 0.4136], ["C", 0.6667, 0.8333, 0.4136], ["C", 0.5, 1.0, 0.4136], ["C", 0.6667, 0.3333, 0.4136], ["C", 0.8333, 0.6667, 0.4136], ["C", 0.8333, 0.1667, 0.4136], ["Si", 1.0, 0.5, 0.3729], ["Si", 0.1667, 0.8333, 0.3729], ["Si", 0.0, 0.0, 0.3729], ["Si", 0.1667, 0.3333, 0.3729], ["Si", 0.3333, 0.6667, 0.3729], ["Si", 0.3333, 0.1667, 0.3729], ["Si", 0.5, 0.5, 0.3729], ["Si", 0.6667, 0.8333, 0.3729], ["Si", 0.5, 1.0, 0.3729], ["Si", 0.6667, 0.3333, 0.3729], ["Si", 0.8333, 0.6667, 0.3729], ["Si", 0.8333, 0.1667, 0.3729], ["C", 0.1667, 0.6667, 0.3593], ["C", 0.3333, 0.0, 0.3593], ["C", 0.1667, 0.1667, 0.3593], ["C", 0.3333, 0.5, 0.3593], ["C", 0.5, 0.8333, 0.3593], ["C", 0.5, 0.3333, 0.3593], ["C", 0.6667, 0.6667, 0.3593], ["C", 0.8333, 0.0, 0.3593], ["C", 0.6667, 0.1667, 0.3593], ["C", 0.8333, 0.5, 0.3593], ["C", 0.0, 0.8333, 0.3593], ["C", 0.0, 0.3333, 0.3593], ["H", 0.1667, 0.6667, 0.3363], ["H", 0.3333, 0.0, 0.3363], ["H", 0.1667, 0.1667, 0.3363], ["H", 0.3333, 0.5, 0.3363], ["H", 0.5, 0.8333, 0.3363], ["H", 0.5, 0.3333, 0.3363], ["H", 0.6667, 0.6667, 0.3363], ["H", 0.8333, 0.0, 0.3363], ["H", 0.6667, 0.1667, 0.3363], ["H", 0.8333, 0.5, 0.3363], ["H", 0.0, 0.8333, 0.3363], ["H", 0.0, 0.3333, 0.3363], ["Si", 0.9993, 0.4961, 0.9985], ["Si", 0.1737, 0.8378, 0.0007], ["Si", 0.0048, 0.0025, 0.0036], ["Si", 0.1652, 0.3291, 0.9997], ["Si", 0.3294, 0.6676, 0.9988], ["Si", 0.3378, 0.1675, 0.0008], ["Si", 0.4971, 0.5016, 0.0014], ["Si", 0.676, 0.8343, 0.9992], ["Si", 0.5082, 0.0013, 0.9986], ["Si", 0.6634, 0.3338, 0.9994], ["Si", 0.835, 0.6714, 0.9978], ["Si", 0.8366, 0.166, 0.0005], ["C", 0.1639, 0.6653, 0.0133], ["C", 0.3403, 0.0019, 0.0138], ["C", 0.1728, 0.169, 0.0148], ["C", 0.3287, 0.5001, 0.0128], ["C", 0.5032, 0.8293, 0.0121], ["C", 0.5007, 0.336, 0.0143], ["C", 0.6671, 0.6657, 0.0139], ["C", 0.8345, 0.0003, 0.015], ["C", 0.6714, 0.1707, 0.013], ["C", 0.8338, 0.5008, 0.0112], ["C", 0.0038, 0.8339, 0.0134], ["C", 0.0015, 0.3337, 0.0136], ["Si", 0.1658, 0.6658, 0.0538], ["Si", 0.3349, 0.0005, 0.0541], ["Si", 0.1684, 0.1677, 0.0547], ["Si", 0.3316, 0.4999, 0.0538], ["Si", 0.5006, 0.833, 0.0535], ["Si", 0.5002, 0.3338, 0.0543], ["Si", 0.6672, 0.6666, 0.054], ["Si", 0.8327, 0.9998, 0.0547], ["Si", 0.6672, 0.1671, 0.0538], ["Si", 0.8333, 0.5006, 0.0531], ["Si", 0.0003, 0.8324, 0.0541], ["Si", 0.0005, 0.3336, 0.054], ["C", 0.1667, 0.5, 0.0676], ["C", 0.3333, 0.8333, 0.0676], ["C", 0.1667, 1.0, 0.0676], ["C", 0.3333, 0.3333, 0.0676], ["C", 0.5, 0.6667, 0.0676], ["C", 0.5, 0.1667, 0.0676], ["C", 0.6667, 0.5, 0.0676], ["C", 0.8333, 0.8333, 0.0676], ["C", 0.6667, 1.0, 0.0676], ["C", 0.8333, 0.3333, 0.0676], ["C", 0.0, 0.6667, 0.0676], ["C", 0.0, 0.1667, 0.0676], ["Si", 0.1667, 0.5, 0.1083], ["Si", 0.3333, 0.8333, 0.1083], ["Si", 0.1667, 1.0, 0.1083], ["Si", 0.3333, 0.3333, 0.1083], ["Si", 0.5, 0.6667, 0.1083], ["Si", 0.5, 0.1667, 0.1083], ["Si", 0.6667, 0.5, 0.1083], ["Si", 0.8333, 0.8333, 0.1083], ["Si", 0.6667, 1.0, 0.1083], ["Si", 0.8333, 0.3333, 0.1083], ["Si", 0.0, 0.6667, 0.1083], ["Si", 0.0, 0.1667, 0.1083], ["C", 0.1667, 0.6667, 0.1219], ["C", 0.3333, 0.0, 0.1219], ["C", 0.1667, 0.1667, 0.1219], ["C", 0.3333, 0.5, 0.1219], ["C", 0.5, 0.8333, 0.1219], ["C", 0.5, 0.3333, 0.1219], ["C", 0.6667, 0.6667, 0.1219], ["C", 0.8333, 0.0, 0.1219], ["C", 0.6667, 0.1667, 0.1219], ["C", 0.8333, 0.5, 0.1219], ["C", 0.0, 0.8333, 0.1219], ["C", 0.0, 0.3333, 0.1219], ["Si", 0.1667, 0.6667, 0.1625], ["Si", 0.3333, 0.0, 0.1625], ["Si", 0.1667, 0.1667, 0.1625], ["Si", 0.3333, 0.5, 0.1625], ["Si", 0.5, 0.8333, 0.1625], ["Si", 0.5, 0.3333, 0.1625], ["Si", 0.6667, 0.6667, 0.1625], ["Si", 0.8333, 0.0, 0.1625], ["Si", 0.6667, 0.1667, 0.1625], ["Si", 0.8333, 0.5, 0.1625], ["Si", 0.0, 0.8333, 0.1625], ["Si", 0.0, 0.3333, 0.1625], ["C", 1.0, 0.5, 0.1759], ["C", 0.1667, 0.8333, 0.1759], ["C", 0.0, 0.0, 0.1759], ["C", 0.1667, 0.3333, 0.1759], ["C", 0.3333, 0.6667, 0.1759], ["C", 0.3333, 0.1667, 0.1759], ["C", 0.5, 0.5, 0.1759], ["C", 0.6667, 0.8333, 0.1759], ["C", 0.5, 1.0, 0.1759], ["C", 0.6667, 0.3333, 0.1759], ["C", 0.8333, 0.6667, 0.1759], ["C", 0.8333, 0.1667, 0.1759], ["Si", 1.0, 0.5, 0.2167], ["Si", 0.1667, 0.8333, 0.2167], ["Si", 0.0, 0.0, 0.2167], ["Si", 0.1667, 0.3333, 0.2167], ["Si", 0.3333, 0.6667, 0.2167], ["Si", 0.3333, 0.1667, 0.2167], ["Si", 0.5, 0.5, 0.2167], ["Si", 0.6667, 0.8333, 0.2167], ["Si", 0.5, 1.0, 0.2167], ["Si", 0.6667, 0.3333, 0.2167], ["Si", 0.8333, 0.6667, 0.2167], ["Si", 0.8333, 0.1667, 0.2167], ["C", 0.1667, 0.6667, 0.2302], ["C", 0.3333, 0.0, 0.2302], ["C", 0.1667, 0.1667, 0.2302], ["C", 0.3333, 0.5, 0.2302], ["C", 0.5, 0.8333, 0.2302], ["C", 0.5, 0.3333, 0.2302], ["C", 0.6667, 0.6667, 0.2302], ["C", 0.8333, 0.0, 0.2302], ["C", 0.6667, 0.1667, 0.2302], ["C", 0.8333, 0.5, 0.2302], ["C", 0.0, 0.8333, 0.2302], ["C", 0.0, 0.3333, 0.2302], ["H", 0.1667, 0.6667, 0.2533], ["H", 0.3333, 0.0, 0.2533], ["H", 0.1667, 0.1667, 0.2533], ["H", 0.3333, 0.5, 0.2533], ["H", 0.5, 0.8333, 0.2533], ["H", 0.5, 0.3333, 0.2533], ["H", 0.6667, 0.6667, 0.2533], ["H", 0.8333, 0.0, 0.2533], ["H", 0.6667, 0.1667, 0.2533], ["H", 0.8333, 0.5, 0.2533], ["H", 0.0, 0.8333, 0.2533], ["H", 0.0, 0.3333, 0.2533], ["N", 0.9878, 0.0024, 0.6266], ["Si", 0.3479, 0.0231, 0.7065], ["N", 0.0273, 0.271, 0.8346], ["O", 0.0322, 0.0385, 0.8732], ["O", 0.4486, 0.3544, 0.7692], ["O", 0.3755, 0.8001, 0.7684], ["N", 0.9415, 0.521, 0.8543], ["O", 0.8023, 0.2973, 0.6674], ["O", 0.2541, 0.4779, 0.6774], ["O", 0.4994, 0.1386, 0.9214], ["O", 0.2609, 0.9896, 0.6752], ["O", 0.6845, 0.0004, 0.8491], ["O", 0.2722, 0.8668, 0.7235], ["Si", 0.0437, 0.198, 0.8668], ["O", 0.2023, 0.2831, 0.7879], ["Si", 0.7264, 0.1117, 0.8761], ["O", 0.4366, 0.7234, 0.8208], ["Si", 0.3673, 0.4177, 0.7889], ["Si", 0.4294, 0.5976, 0.8421], ["O", 0.7443, 0.0399, 0.6799], ["O", 0.1961, 0.3065, 0.8828], ["O", 0.9666, 0.0887, 0.9214], ["O", 0.7859, 0.8292, 0.8862], ["O", 0.2237, 0.2172, 0.6695], ["Si", 0.5853, 0.9526, 0.6943], ["Si", 0.7401, 0.6844, 0.8673], ["Si", 0.1767, 0.3317, 0.6587], ["O", 0.4801, 0.3586, 0.923], ["O", 0.673, 0.3437, 0.6242], ["O", 0.6734, 0.6322, 0.9295], ["O", 0.5097, 0.0521, 0.6979], ["Si", 0.0384, 0.7157, 0.7849], ["Si", 0.7136, 0.955, 0.7506], ["O", 0.2671, 0.6092, 0.7249], ["O", 0.8989, 0.5755, 0.7999], ["Ga", 0.0419, 0.0321, 0.6625], ["O", 0.1357, 0.3101, 0.7231], ["O", 0.7235, 0.7104, 0.6706], ["Si", 0.4601, 0.7389, 0.7867], ["O", 0.0039, 0.2342, 0.6649], ["Si", 0.0144, 0.5045, 0.9284], ["O", 0.664, 0.8126, 0.6232], ["Si", 0.8363, 0.173, 0.6589], ["O", 0.0098, 0.0169, 0.9691], ["Si", 0.0406, 0.2354, 0.799], ["O", 0.0019, 0.7785, 0.6689], ["O", 0.3084, 0.6759, 0.9638], ["Si", 0.2521, 0.7673, 0.944], ["Si", 0.4926, 0.2469, 0.9441], ["O", 0.8603, 0.1604, 0.9656], ["Si", 0.8507, 0.7572, 0.7486], ["O", 0.8666, 0.7293, 0.8431], ["Si", 0.8453, 0.672, 0.6836], ["O", 0.8198, 0.401, 0.7515], ["O", 0.1132, 0.4479, 0.9129], ["Si", 0.2661, 0.4661, 0.7128], ["O", 0.1657, 0.8611, 0.6237], ["O", 0.7742, 0.1275, 0.7504], ["O", 0.4099, 0.4535, 0.7197], ["O", 0.6387, 0.3259, 0.9644], ["Ga", 0.747, 0.0453, 0.8128], ["O", 0.3558, 0.6665, 0.6236], ["O", 0.7204, 0.5336, 0.8807], ["O", 0.8045, 0.1429, 0.6248], ["Si", 0.2516, 0.4684, 0.8946], ["Si", 0.9563, 0.6517, 0.8322], ["O", 0.7168, 0.8318, 0.9649], ["Si", 0.4454, 0.3333, 0.7341], ["O", 0.9137, 0.0662, 0.795], ["O", 0.3532, 0.1728, 0.9657], ["O", 0.3069, 0.5694, 0.8658], ["O", 0.0047, 0.996, 0.6998], ["O", 0.8121, 0.6681, 0.6218], ["Si", 0.8015, 0.7505, 0.95], ["O", 0.3989, 0.4565, 0.8228], ["O", 0.7272, 0.6019, 0.7634], ["Si", 0.1638, 0.8396, 0.6581], ["O", 0.8117, 0.8828, 0.7446], ["Si", 0.9351, 0.9487, 0.9016], ["N", 0.7256, 0.2663, 0.8669], ["O", 0.9004, 0.1849, 0.8825], ["N", 0.8545, 0.6568, 0.7192], ["O", 0.9957, 0.8234, 0.7682], ["Si", 0.5253, 0.0046, 0.9281], ["Ga", 0.1607, 0.1589, 0.7124], ["Si", 0.2562, 0.7332, 0.7429], ["O", 0.9595, 0.4889, 0.6261], ["O", 0.9923, 0.4787, 0.9633], ["O", 0.9365, 0.8401, 0.9271], ["O", 0.2398, 0.7442, 0.6618], ["Si", 0.8105, 0.4186, 0.6461], ["O", 0.7929, 0.5176, 0.6691], ["Si", 0.5054, 0.5131, 0.933], ["O", 0.0046, 0.3392, 0.7778], ["Si", 0.3941, 0.7963, 0.6459], ["O", 0.585, 0.65, 0.8556], ["O", 0.4992, 0.8177, 0.6723], ["O", 0.141, 0.2967, 0.9644], ["Si", 0.9964, 0.1462, 0.9536], ["O", 0.4772, 0.5033, 0.9671], ["O", 0.8604, 0.4421, 0.9128], ["O", 0.5325, 0.5316, 0.6254], ["Si", 0.8352, 0.2793, 0.7697], ["O", 0.5923, 0.8892, 0.7253], ["N", 0.3327, 0.1587, 0.7229], ["Si", 0.7516, 0.4981, 0.7399], ["O", 0.4154, 0.5788, 0.7746], ["O", 0.4632, 0.9475, 0.6259], ["Ga", 0.8787, 0.3386, 0.8355], ["O", 0.1121, 0.7771, 0.8167], ["O", 0.6073, 0.381, 0.7237], ["Si", 0.6793, 0.6801, 0.6371], ["O", 0.1937, 0.3583, 0.6245], ["O", 0.1068, 0.6601, 0.7607], ["O", 0.6308, 0.8823, 0.7825], ["N", 0.5445, 0.0008, 0.9639], ["O", 0.1103, 0.6765, 0.9243], ["O", 0.3925, 0.54, 0.9153], ["N", 0.7593, 0.2272, 0.8033], ["Si", 0.8053, 0.4413, 0.8798], ["O", 0.6475, 0.0228, 0.9053], ["O", 0.376, 0.857, 0.9206], ["O", 0.1972, 0.8487, 0.9659]]}, "definitions": "The barrier for holes is the channel's valence edge less the insulator's, and that for electrons is the insulator's conduction edge less the channel's. By our own rule, the glass's valence edge passes over one filled level for every 20 anions, which in oxides usually puts it 0.2 to 0.7 eV under the highest, and with nitrogen can put it further. Its conduction edge passes over up to as many empty levels that are spread over fewer than ten atoms.", "run_times": ["r²SCAN and HSE06 on the channel's crystal (8 atoms): 8 s on 16 vCPUs (Intel Xeon).", "melt, quench and vibrations of the glass with PET-MAD, 6 runs (117 atoms): 2,548 to 3,934 s each on 4 vCPUs (AMD EPYC).", "r²SCAN relaxation of the glass in the DFT code, 6 runs (117 atoms): 154 to 211 s each on 16 vCPUs (AMD EPYC).", "levels of the glass in the DFT code, once with HSE06 and twice with dielectric-dependent PBE0, 6 runs (117 atoms): 202 to 371 s each on 16 vCPUs (AMD EPYC).", "melt and quench of the insulator on the channel with PET-MAD, 10 runs (291 atoms): 1,149 to 1,743 s each on 16 vCPUs (AMD EPYC, Intel Xeon).", "r²SCAN relaxation of the stack in the DFT code, 10 runs (387 atoms): 165 to 654 s each on 16 vCPUs (AMD EPYC, Intel Xeon)."]}